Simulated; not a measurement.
{"formula": "MnHfF6", "space_group": "Fm-3m", "property": "magnetic ordering temperature, exchange couplings and magnons", "method": {"name": "r²SCAN+U (U = 1.7 eV on Mn) fit to collinear orders' energies, with a classical Monte Carlo", "program": "The DFT code and UppASD 6.0.2", "known_error": "On oxides and fluorides with a U it was mostly too low, and came within a quarter of the measured ordering temperature for 7 of 9 in our first test but only 1 of 11 in a second, where it gave 0.1 to 2 times the measured one, and it was far too high for a ferromagnetic iodide."}, "notes": ["The couplings are from the energies of collinear orders, with the relaxed crystal held. 10 runs were made, in cells of up to 32 atoms. The k-meshes have 16 to 36 points.", "The Curie–Weiss temperature is much rougher than an ordering temperature, and can have the wrong sign where couplings compete.", "A coupling's neighbours are the number of such pairs that an atom of its first site has, on average.", "With the same couplings, quantum spins S would have mean-field and Curie–Weiss temperatures (S + 1)/S times as large as these classical ones.", "With a U the couplings and magnons may still be too strong. Classical spins order too low, which can hide that in the temperature.", "The values leave out spin–orbit coupling.", "The remaining notes are on the crystal's structure and ground state.", "In our tests on five chlorides and bromides, the gap in r²SCAN with a U was up to 1.5 eV too narrow. We have tested no fluoride, whose gap may be several eV too narrow.", "r²SCAN+U can choose the wrong magnetic order, or give one to a crystal that really has none."], "caution": "Some of these results are doubtful; see the notes after them.", "structure": {"cell": {"a": 8.224}, "sites": [["Mn", "4a", 0, 0, 0], ["Hf", "4b", 0.5, 0.5, 0.5], ["F", "24e", 0.2567, 0, 0]], "relaxed_in": "r²SCAN+U (U = 1.7 eV on Mn)", "starting_structure": "a calculated one from the Materials Project"}, "values": {"neel_temperature_K": 1.9, "mean_field_temperature_K": 2.7, "curie_weiss_temperature_K": -3.9, "model_keeps_the_order": true, "magnon_bandwidth_meV": 0.34, "mean_spins_with_what_they_induce_μB": {"Mn": 5.0}, "chief_couplings": [{"pair": "Mn–Mn", "distance_Å": 5.81, "neighbours": 12, "spins": "half opposed", "J_meV": -0.03}, {"pair": "Mn–Mn", "distance_Å": 8.22, "neighbours": 6, "spins": "opposed", "J_meV": -0.11}]}, "ground_state": {"method": "r²SCAN+U", "program": "dft", "energy_above_hull_meV_per_atom": 0, "magnetic_order": "antiferromagnetic"}, "notes_on_the_results": {"notes": ["They are fitted to E = −Σ J e·e over pairs of unit vectors, so a positive J favours parallel spins. There are 2 couplings, out to 8.2 Å, which take in those of longer bonds. The fit misses the energies by 0.00 meV per spin, where those energies span 0.84 meV per spin.", "All of one atom's couplings add up to: Mn +0.69 meV. In such a sum each counts as positive where it favours this order. In the model, parallel spins lie 0.84 meV per spin above this order, with the structure held.", "In the model this order is stable against every small turn, so no spiral, canting or other order lies lower.", "The order's stiffness depends on distant couplings, which stand in for all longer ones, so the Monte Carlo's figure is rough.", "The magnons are from linear spin-wave theory without anisotropy, and long waves travel at 0.24 km/s. But the long waves depend too much on distant couplings for that to be given as a value."]}, "run_times": {"this_property": ["r²SCAN+U single point, 8 runs (spin-polarised): from 9 s (16 atoms, 32 k-points) to 37 s (32 atoms, 16 k-points) on 4 vCPUs (AMD EPYC), summing to 3.0 min.", "r²SCAN+U single point, 2 runs (32 atoms, 16 k-points, spin-polarised): 10 to 15 s each on 16 vCPUs (AMD EPYC).", "UppASD, classical Heisenberg Monte Carlo temperature scan with the model's ground state and spin waves (2 spins and 18 couplings per cell, supercells of some thousands of spins): 17 s on 16 vCPUs (AMD EPYC).", "Together these used 23 vCPU-minutes."]}}